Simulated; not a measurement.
{"formula": "GdHg3", "space_group": "P6_3/mmc", "property": "altermagnetism and spin splitting", "method": {"name": "r²SCAN", "program": "dft", "known_error": "Its classing of a given order agreed with a second analysis for all 137 antiferromagnets in our tests, so it is as sure as the calculated order and structure."}, "notes": ["In the calculated order, spins are opposed in all of the Gd–Gd pairs at 4.58 Å and in none at 4.97 Å. The real crystal's pattern can be another.", "The values leave out spin–orbit coupling.", "The remaining notes are on the crystal's structure and ground state.", "r²SCAN can choose the wrong magnetic order in a metal."], "caution": "The crystal's structure or ground state is in some doubt; see the notes after the results.", "structure": {"cell": {"a": 6.653, "c": 4.973}, "sites": [["Gd", "2c", "1/3", "2/3", 0.25], ["Hg", "6h", 0.8355, 0.671, 0.25]], "relaxed_in": "r²SCAN", "starting_structure": "a calculated one from the Materials Project"}, "values": {"is_altermagnet": false, "largest_spin_moment_within_a_sphere_μB": 7.2}, "ground_state": {"method": "r²SCAN", "program": "dft", "energy_above_hull_meV_per_atom": 0, "magnetic_order": "antiferromagnetic"}, "notes_on_the_results": {"notes": ["It isn't an altermagnet, since an inversion takes one spin's atoms to the other's, which makes the two spins' bands the same at every k-point. None of the orders that were searched is one.", "The remaining notes are on the crystal's structure and ground state.", "Learned potentials relaxed some other structures of this formula and put them higher, and DFT didn't calculate them, so one may still be lower."]}}